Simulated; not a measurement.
{"formula": "Ba5Ga2Al3Sn", "space_group": "P-6m2", "property": "orbital make-up of the electronic states", "method": {"name": "r²SCAN, with Löwdin's projections of the states", "program": "our DFT code", "known_error": "In our tests on 61 crystals, our DFT code and VASP agreed within 0.05 eV on a centre and 1 point on a share nine times in ten, but another choice of orbitals often changes a share by 10 to 60% of itself, and typically moves a centre by 0.1 eV, or by 0.3 for an early metal's d and 0.7 for a metal's p."}, "notes": ["Our DFT code projects the states on free atoms' orbitals, made orthogonal by Löwdin's method, and our own script averages over energy, so counts and shares are approximate.", "A shell's centre is the mean energy of the middle 80% of its filled states, over all its element's atoms, and its marks are the means around their 10% and 90% points. Its count includes its share of the bonds, so a formally empty shell has one too.", "Energies are from the Fermi level, and states are counted down to −17 eV. A shell may have gaps between its marks, so its centre is a mean and needn't be a level. Weight in a distant band can pull a mark far out, and the centre too.", "Densities of states are of both spins, and are converged to about 5%, except beside narrow peaks and in dips. Those at the Fermi level are averaged over about 0.1 eV, so beside a steep edge they take in its tail.", "The rest of the states lies in shells that aren't named, such as most elements' outer s, or in no orbital, as between the atoms. Most metals' empty p shells aren't projected on, so their neighbours' counts and shares take in part of that weight.", "The empty d shell of Ba is projected on for the shares, and not for the counts.", "The d shell of Ba is wide enough to take in part of the neighbours' states, so its weight at the Fermi level can be too high.", "These states are calculated without spin–orbit coupling, which would split Ba 5p and Sn 5p."], "values": {"filled_shells": {"Ba 5p": {"electrons_per_atom": 6.0, "centre_eV": -14.02, "lower_mark_eV": -14.7, "upper_mark_eV": -13.5}, "Ga 4s": {"electrons_per_atom": 1.4, "centre_eV": -5.61, "lower_mark_eV": -8.1, "upper_mark_eV": -2.5}, "Ga 4p": {"electrons_per_atom": 2.8, "centre_eV": -1.74, "lower_mark_eV": -5.9, "upper_mark_eV": -0.3}, "Al 3p": {"electrons_per_atom": 2.5, "centre_eV": -2.51, "lower_mark_eV": -7.5, "upper_mark_eV": -0.5}, "Sn 5s": {"electrons_per_atom": 1.7, "centre_eV": -6.22, "lower_mark_eV": -6.4, "upper_mark_eV": -6.0}, "Sn 5p": {"electrons_per_atom": 4.3, "centre_eV": -0.86, "lower_mark_eV": -1.8, "upper_mark_eV": -0.3}}, "states_at_the_fermi_level_per_eV_per_atom": 0.23, "mean_states_per_eV_per_atom_in_ranges_from_the_fermi_level": {"−1.5 to 0 eV": 0.8, "−0.3 to 0 eV": 0.55, "0 to 0.3 eV": 0.21, "0 to 1.5 eV": 0.49}, "shares_at_the_fermi_level_percent": {"Ba 5d": 35, "Ga 4p": 24, "Al 3p": 21, "Sn 5p": 11, "Ga 4s": 2, "the rest": 7}, "states_at_the_fermi_level_per_eV_per_atom_of_its_element": {"Ba 5d": 0.18, "Ga 4s": 0.022, "Ga 4p": 0.3, "Al 3p": 0.17, "Sn 5s": 0.002, "Sn 5p": 0.29}}, "structure": {"cell": {"a": 5.99, "c": 11.192}, "sites": [["Ba", "1a", 0, 0, 0], ["Ba", "2h", "1/3", "2/3", 0.3261], ["Ba", "2i", "2/3", "1/3", 0.2014], ["Ga", "2g", 0, 0, 0.3227], ["Al", "3k", 0.8257, 0.1743, 0.5], ["Sn", "1c", "1/3", "2/3", 0]], "relaxed_in": "r²SCAN", "starting_structure": "a calculated one from the Open Quantum Materials Database"}, "ground_state": {"method": "r²SCAN", "program": "our DFT code", "energy_above_hull_meV_per_atom": 0, "magnetic_order": "none"}, "notes_on_the_results": {"notes": ["Within 1.5 eV of the Fermi level the density of states, per eV and atom and averaged over about 0.1 eV, is highest (1.13) at −1.00 eV. It stays above half of that from −1.48 to −0.12 eV. Within 1.5 eV of the Fermi level it is lowest (0.14) at +0.45 eV."]}, "run_times": {"this_property": ["Our DFT code, r²SCAN single point with density of states, 2 runs (11 atoms, 196 k-points, 1,014-point k-mesh for the density of states): 36 to 38 s each on 16 vCPUs (AMD EPYC).", "Of these, the runs added for the analysis of the shells (methods run: r²SCAN) used 10 vCPU-minutes.", "Of these, the runs added for the analysis of the Fermi level (methods run: r²SCAN) used 9.6 vCPU-minutes.", "A calculation may also rest on runs that weren't added for it."]}}